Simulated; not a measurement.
{"formula": "CoF2", "space_group": "P4_2/mnm", "property": "the elastic constants, and the bulk, shear and Young's moduli", "method": {"name": "small strains, starting from the crystal as relaxed in BLYP", "program": "our DFT code", "run_in": "BLYP", "as_run": ["Our DFT code strained the relaxed crystal, in BLYP."], "in_general": "The cell is strained slightly along each independent direction, its atoms are relaxed, and the elastic constants are read from the stresses, in the ground state's own method and magnetic order. The moduli are Hill's means for a dense polycrystal at 0 K. They say how a perfect crystal gives at first, and nothing of when it yields or breaks. Our DFT code, VASP or ABINIT gives the forces and stresses, and our own scripts fit the constants to them. Outside our DFT code they also relax the atoms, and they correct VASP's stress for its cutoff."}, "notes": ["Our DFT code strained the relaxed crystal, in BLYP."], "caution": "Some of these results are doubtful; see the notes after them.", "values": {"bulk_modulus_in_GPa": 96, "shear_modulus_in_GPa": 32, "Young's_modulus_in_GPa": 87}, "structure": {"cell": {"a": 4.782, "c": 3.242}, "sites": [["Co", "2a", 0, 0, 0], ["F", "4f", 0.3031, 0.3031, 0]], "relaxed_in": "BLYP", "starting_structure": "a measured one from the Crystallography Open Database"}, "notes_on_the_results": {"notes": ["Elastic constants in GPa (atoms relaxed under strains of about 1%, x along a and y in the plane of a and b): C₁₁ = 110, C₁₂ = 88.4, C₁₃ = 76.5, C₃₃ = 176, C₄₄ = 32.7, C₆₆ = 73.6.", "A polycrystal, by Hill's mean: bulk modulus 96.4 GPa, shear modulus 32.1 GPa, Young's modulus 86.8 GPa, Poisson's ratio 0.35. The crystal is so anisotropic that the mean is only a rough guide, since Reuss's and Voigt's bounds put the shear modulus between 26.1 and 38.1 GPa."]}, "run_times": {"this_calculation": ["Our DFT code, BLYP relaxation in a fixed cell for the elastic constants, 5 runs (6 atoms, 648 k-points, spin-polarised): from 4 s (1 step) to 56 s (3 steps) on 16 vCPUs, summing to 1.9 min."]}}